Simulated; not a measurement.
{"series": "The hops that limit the travel of guests between the sites in rock-salt TiN", "what_changes": "the guest", "about": "These values are gathered from the members' own records, and the series may have further members that aren't given here. A pair of members is compared in the methods that have both. The methods disagree on it if two put it in opposite orders, each by more than any stated margin, and it's otherwise too close to tell if one is within that margin. Signs are counted likewise. A percentage is null where the mean size is within the margin. Agreement between methods doesn't show that they're right.", "quantities": [{"quantity": "the migration volume, in Å³", "methods_and_checks": ["Plane-wave PAW DFT, from supercells' stresses, with each method on its own lattice. This kind missed its check against measurements. The main methods missed five measured migration volumes, all small and four of them in metals, by 93% of their mean size on average, and one in its sign. PBEsol came within 15% on average of ten activation volumes of diffusion in Cu, Ag, Au and Al, but those are mostly the vacancy's formation. Five interstitials' anisotropies at rest in bcc metals came within 4% on average, though four were measured only as one range. No compound or saddle's anisotropy was checked. The k-mesh suits the barrier and the migration volume, in which its error mostly cancels, but is coarse for each state's own relaxation volume and dipole. "], "members": [{"member": "an interstitial B", "PBEsol": 1.9, "r²SCAN": 1.9, "RPBE": 2.1}, {"member": "an interstitial C", "PBEsol": -1.5, "r²SCAN": -1.7, "RPBE": -1.5}, {"member": "an interstitial F", "PBEsol": 2.1, "r²SCAN": 2.3, "RPBE": 2.3}, {"member": "an interstitial H", "PBEsol": 0.1, "r²SCAN": 0.1, "RPBE": 0.2}, {"member": "an interstitial He", "PBEsol": 2.1, "r²SCAN": 2.2, "RPBE": 2.3}, {"member": "an interstitial O", "PBEsol": 0.6, "r²SCAN": 0.8, "RPBE": 0.9}], "agreement": {"margin": 0.7, "all methods": {"on_each_member's_sign": {"agree": 4, "disagree": 0, "too_close_to_tell": 2}, "on_each_pair's_order": {"agree": 11, "disagree": 0, "too_close_to_tell": 4}}, "r²SCAN against PBEsol": {"on_each_member's_sign": {"agree": 4, "disagree": 0, "too_close_to_tell": 2}, "on_each_pair's_order": {"agree": 11, "disagree": 0, "too_close_to_tell": 4}, "mean_difference": 0.05, "mean_absolute_difference_as_percent_of_the_mean_size": 8.4, "mean_absolute_difference_in_changes_between_members_as_percent_of_their_mean_size": 10.7}, "RPBE against PBEsol": {"on_each_member's_sign": {"agree": 4, "disagree": 0, "too_close_to_tell": 2}, "on_each_pair's_order": {"agree": 11, "disagree": 0, "too_close_to_tell": 4}, "mean_difference": 0.167, "mean_absolute_difference_as_percent_of_the_mean_size": 12.0, "mean_absolute_difference_in_changes_between_members_as_percent_of_their_mean_size": 7.1}}}]}